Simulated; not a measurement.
{"formula": "Na2MnP2O7", "space_group": "P-1", "property": "lattice thermal conductivity", "of": {"temperature_K": 600}, "method": {"name": "the phonons' Boltzmann equation with three-phonon, four-phonon and isotope scattering but none by spins, and wave-like tunnelling between branches, on forces from r²SCAN+U", "program": "The DFT code, phono3py 4.13 and FourPhonon 1.3, with our own scripts for the force constants", "known_error": "In our tests near 300 K, some in PBEsol, crystals that were too anharmonic for this method or had imaginary modes came out at 0.3 to 4 times the measured value."}, "notes": ["The crystal is taken as perfectly ordered, and any mixing of its elements on one kind of site, as in a solid solution, would usually lower the conductivity, and greatly if their masses differ widely.", "The forces are those of the antiferromagnetic state that was calculated, at 0 K. Heat that the spins carry is left out, and so is their scattering of phonons. That scattering would lower the lattice's part, above all where the spins are disordered. In our test at 300 K, MnF₂, MnO and MnTe, and NiO and Fe₂O₃ with a U, came out at 0.7 to 1.4 times their measured conductivities, but Cr₂O₃ at 3.4 times.", "An element's sites are numbered in the order in which the structure lists them.", "Wavevectors q are in the reciprocal axes of the conventional cell.", "The remaining notes are on the crystal's structure and ground state.", "In our tests on oxides of divalent Mn or Ni, the gap in r²SCAN with a U was mostly too narrow, by up to 1.8 eV.", "r²SCAN+U can choose the wrong magnetic order, or give one to a crystal that really has none."], "caution": "Some of these results are doubtful; see the notes after them.", "structure": {"cell": {"a": 5.319, "b": 6.569, "c": 9.407, "alpha": 109.88, "beta": 95.32, "gamma": 106.5}, "sites": [["Na", "2i", 0.1275, 0.2827, 0.0367], ["Na", "2i", 0.349, 0.645, 0.7316], ["Mn", "2i", 0.0865, 0.0975, 0.3611], ["P", "2i", 0.2552, 0.6627, 0.3899], ["P", "2i", 0.4288, 0.8267, 0.1318], ["O", "2i", 0.0616, 0.7998, 0.4187], ["O", "2i", 0.1005, 0.406, 0.3303], ["O", "2i", 0.2644, 0.9878, 0.164], ["O", "2i", 0.2718, 0.0458, 0.8261], ["O", "2i", 0.3254, 0.6412, 0.9713], ["O", "2i", 0.3773, 0.6822, 0.2434], ["O", "2i", 0.4852, 0.744, 0.524]], "relaxed_in": "r²SCAN+U (U = 1.7 eV on Mn)", "starting_structure": "a calculated one from the Materials Project"}, "values": {"conductivity_W_per_m_K": null}, "ground_state": {"method": "r²SCAN+U", "program": "dft", "energy_above_hull_meV_per_atom": 3, "magnetic_order": "antiferromagnetic"}, "notes_on_the_results": {"notes": ["The conductivity isn't settled, since at 600 K the calculated widths of its phonons are on average 36.0% of their frequencies, counting none as over 100%, and we trust this perturbation theory only up to 8%. Without four-phonon scattering, whose calculated rates are unsure once they are so high, the mean width would be 16.5%. The fitted force constants give no imaginary phonon.", "The solution itself came to 1.06 W/(m K), as a mean over directions. That and the figures below may be far off, and count as no values. In our tests, crystals that were too anharmonic mostly came out at 0.4 to 0.9 times their measured conductivities, but CuI at 4 times. The force constants were fitted to the forces in 70 randomly displaced supercells, with Born charges found by perturbation theory with PBEsol+U, on the crystal as relaxed in that, with a U of 3.9 eV on Mn.", "By direction, the solution came to 1.01 W/(m K) along a, 1.02 along b and 1.14 along c, and its principal values are 0.93, 1.08 and 1.17. The lowest lies 38° from b.", "The heat capacity is 3.02 MJ/(m³ K). In displacements as large as classical thermal motion's, the cubic forces are 20% of the harmonic ones. The strongest bonds set that figure, which says little of a loosely held atom. Over all the modes, most of which carry little heat, the phonons' widths are on average 36.0% of their frequencies, and would be 16.5% without four-phonon scattering. Four-phonon collisions make 49% of the scattering of those that carry the heat.", "Half of the heat is carried by phonons below 236 cm⁻¹, and nine tenths below 1115, in a spectrum that reaches 1233 and whose widest gap runs from 708 to 923. Half is carried by free paths of over 0.18 nm, in modes that hold 7.3% of the heat capacity. Half is carried by phonons that are faster than 1.5 km/s, and half by those that live longer than 0.13 ps. These medians follow whichever modes still carry the heat, so more scattering can raise them.", "By frequency, in steps of 200 cm⁻¹ from zero, the shares of the heat are 43, 19, 20, 1, 3 and 12%, with 2% above 1200. By branch, counted from the lowest at each wavevector, the first 6 carry 7, 10, 3, 1, 1 and 1%, and the other 66 together 77%.", "These are the 8 modes with the largest shares of the heat on this mesh of 245 wavevectors, each with its number of equivalent wavevectors, its frequency, speed and lifetime, and their joint share: branch 2 at q = (0, 1/7, 0), ×2, 27 cm⁻¹, 3.3 km/s, 1.3 ps, 2.9%; branch 1 at q = (0, 0, 1/5), ×2, 23 cm⁻¹, 3.7 km/s, 1.1 ps, 2.9%; branch 2 at q = (0, 1/7, −1/5), ×2, 30 cm⁻¹, 3.6 km/s, 0.47 ps, 1.3%; branch 2 at q = (0, 1/7, 1/5), ×2, 47 cm⁻¹, 3.1 km/s, 0.58 ps, 0.9%; branch 2 at q = (0, 1/7, −2/5), ×2, 42 cm⁻¹, 2.8 km/s, 0.69 ps, 0.9%; branch 68 at q = (0, 1/7, −1/5), ×2, 1119 cm⁻¹, 8.9 km/s, 0.13 ps, 0.8%; branch 2 at q = (1/7, 0, −1/5), ×2, 42 cm⁻¹, 3.2 km/s, 0.30 ps, 0.7%; branch 2 at q = (1/7, −1/7, 0), ×2, 35 cm⁻¹, 2.9 km/s, 0.35 ps, 0.7%. The modes nearest Γ also stand for the longer waves that the mesh misses, so their shares, and those of the lowest frequencies, depend on the mesh. The four-phonon rates are sampled at random, so the lifetime and share of a mode that is scattered mostly that way can be far off.", "It would be 16% higher without four-phonon scattering, the same with one isotope of each element, and the same by relaxation times, which treat every collision as resisting the flow. Tunnelling between modes gives 91% of it, or 0.97 W/(m K), which is left out of the shares of the heat above. In grains of 100 nm, whose walls scatter every phonon, it is 1.06 W/(m K), or 100% as much. That includes 0.97 W/(m K) of tunnelling, which was calculated again with the walls' scattering added to the modes' widths. Of the heat in those grains, tunnelling aside, half is carried below 237 cm⁻¹ and nine tenths below 1115, and the lowest three branches carry 19%. With tunnelling, the conductivity within such a grain is 1.01 W/(m K) along a, 1.02 along b and 1.14 along c. Tunnelling isn't calculated again for the mean values without four-phonon scattering and with one isotope of each element, but is held at 0.97 W/(m K).", "By the fitted force constants, the lowest optical mode at Γ is 52 cm⁻¹, with 72% of its kinetic energy on O (34% on O6 and 11% on O7) and 19% on Na; and the lowest mode of the waves that double the cell, at q = (0, 1/2, 1/2), is 25 cm⁻¹, with 65% of its kinetic energy on O (19% on O6 and 13% on O2) and 26% on Na (17% on Na1). Under 40 cm⁻¹ the fit can be off by tens of cm⁻¹, and can hide a weak instability. A mode can be low because its atoms are heavy, so these shares needn't show which atom is held most loosely.", "At 600 K its phonons are strongly damped. Heat then also shifts their frequencies, which is left out, and can change the value by a third or more. The widths and the four-phonon share may be too high, and the conductivity too low, since the crystal has stiff bonds, with phonons up to 1233 cm⁻¹, and where such bonds swing, as in a molecular ion, this method can overstate four-phonon scattering.", "A separate calculation of its harmonic spectrum, by frozen waves, found no imaginary mode at its own wavevectors."]}, "run_times": {"this_property": ["Drawing of randomly displaced supercells: 7 s on 4 vCPUs (AMD EPYC).", "r²SCAN+U single point, 74 runs (spin-polarised): from 18 s (144 atoms, 2 k-points) to 3.4 min (240 atoms, 2 k-points) on 16 vCPUs, summing to 87 min.", "PBEsol+U single point, 2 runs (48 atoms, spin-polarised): 21 s (24 k-points) and 36 s (72 k-points) on 16 vCPUs (AMD EPYC).", "PBEsol+U relaxation (48 atoms, 24 k-points, spin-polarised, 9 steps): 56 s on 16 vCPUs (AMD EPYC).", "PBEsol+U single point with band energies, 2 runs (48 atoms, 72 k-points, spin-polarised): 96 s (bands at 29 k-points) and 98 s (bands at 77 k-points) on 16 vCPUs.", "PBEsol+U DFPT permittivity and Born charges with their ground state (48 atoms, 24 k-points, further k-points of its own for the field's response, spin-polarised): 3.0 min on 16 vCPUs (Intel Xeon).", "phono3py and FourPhonon, phonon Boltzmann transport with three-phonon scattering and randomly sampled four-phonon processes, after a fit of force constants to given forces (24 atoms, 245 three-phonon q-points): 19 min on 16 vCPUs (AMD EPYC).", "Together these used 30 vCPU-hours."]}}